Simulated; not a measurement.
{"formula": "CaIr2Zn4", "space_group": "I4/mmm", "property": "Mössbauer parameters", "of": {"nucleus": "193Ir"}, "method": {"name": "r²SCAN", "program": "dft", "known_error": "These runs use's own PAW data, which differ from the ground state's."}, "notes": ["Spin–orbit coupling is left out, which can move the gradients at and beside Ir. In our tests it moved some heavy elements' by next to nothing, and Bi's in Bi₂Se₃ by over half."], "values": {"sites": {"Ir": {"isomer_shift_mm_per_s": -0.46, "quadrupole_splitting_mm_per_s": -4.98, "Vzz_1e21_V_per_m2": -32.3, "asymmetry": 0, "Vzz_axis": "along c (towards a neighbouring Ir)"}}}, "structure": {"cell": {"a": 6.336, "c": 5.446}, "sites": [["Ca", "2a", 0, 0, 0], ["Ir", "4d", 0, 0.5, 0.25], ["Zn", "8h", 0.3051, 0.3051, 0]], "relaxed_in": "r²SCAN", "starting_structure": "a calculated one from the Alexandria database"}, "ground_state": {"method": "r²SCAN", "program": "dft", "energy_above_hull_meV_per_atom": 61, "magnetic_order": "none"}, "notes_on_the_results": {"notes": ["The parameters are for atoms at rest. Velocities are for the γ ray of 73 keV. The splitting has the sign of eQVzz, for the ground level's tabulated quadrupole moment Q of +751 mb (Stone, IAEA, INDC(NDS)-0833, 2021).", "By Löwdin's projections in the DFT code, Ir's d orbitals hold 8.40 electrons, and dxy + dx²−y² − (dxz + dyz)/2 − dz² is +0.11, with z along the axis of Vzz. These counts move charge from anions to cations, so they compare only between sites with like neighbours, and to about 0.03 electron. A positive imbalance makes Vzz more positive, but uneven p orbitals, which aren't counted, often outweigh it.", "The isomer shift is against Ir metal, from the density at the nucleus by a straight line that is fitted to the measured shifts of 7 sites. So few sites make the known error itself unsure, and five of them are complex ions, which we calculated in salts of our own choice."]}, "run_times": {"this_property": ["r²SCAN single point with electric field gradients (7 atoms, 16×16×16 k-mesh): 2.1 min on 4 vCPUs (Intel Xeon).", "r²SCAN single point with electric field gradients on a coarser k-mesh as a check (7 atoms, 12×12×12 k-mesh): 17 s on 4 vCPUs (Intel Xeon).", "r²SCAN single point (7 atoms, 768 k-points): 18 s on 4 vCPUs (AMD EPYC).", "Together these used 11 vCPU-minutes."]}}